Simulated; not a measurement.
{"series": "A film of a wurtzite-type crystal (0001), 8 cation planes thick, at the polar bulk's lattice, between Ta(110) electrodes", "what_changes": "the film", "about": "These values are gathered from the members' own records, and the series may have further members that aren't given here. A pair of members is compared in the methods that have both. The methods disagree on it if two put it in opposite orders, each by more than any stated margin, and it's otherwise too close to tell if one is within that margin. Signs are counted likewise. A percentage is null where the mean size is within the margin. Agreement between methods doesn't show that they're right.", "quantities": [{"quantity": "the electron barrier at the top electrode, with the polarisation pointing towards it, with HSE06's band edges, in eV", "methods_and_checks": ["Each is a shorted, periodic stack at 0 K, relaxed in r²SCAN+rVV10 in VASP from one domain, with interfaces that the learned potential PET-MAD proposed. The other methods are single points on that structure. The electrodes are strained onto the film, by amounts and in cells that can differ between members. An alloy is one ordered arrangement. A stack with an electrode of pure Fe, Co or Ni has collinear spin, and any other has no spin, even if it's magnetic. A barrier is the distance from the Fermi level to the film's band edge, extrapolated to its outermost cations along the straight line of the electrostatic potential at its middle's atoms, whose slope is the field. In a polar (001) fluorite that line is fitted with a tail from each face, which falls to 31% a plane, so its field is the one that the middle would have without the faces' distortions. The values with HSE06's edges are r²SCAN+rVV10's, moved by HSE06's shift of the edge in the film's bulk, so for one bulk their changes are r²SCAN+rVV10's own. These ideal interfaces miss our marks against measured ones, which are rough, oxidised and full of defects. Our 52 barriers with HSE06's edges are a mean of 0.6 eV (28%) off, counting three that we couldn't calculate as wholly wrong, and their changes between electrodes 0.47 eV (94%), with 71% of signs right. In GaN the Fermi level always came out too near the valence band, by up to 1.2 eV. In our own tests, HSE06 in the whole stack differed from its edges alone by a mean of 0.15 eV, and by up to 0.7 (25%). An electrode twice as thick moved two stacks' barriers by up to 0.07 eV (3%), and Quantum ESPRESSO matched VASP's PBEsol barriers to a mean of 0.01 eV (under 1%). Faces of nearly the same energy can have very different barriers, and the search can miss a lower one. Between HfO₂, Hf₀.₅Zr₀.₅O₂ and ZrO₂ on one electrode, beyond the usual shift between those films, 30% of the barriers differed by over 0.25 eV (14% of their mean), and the worst by 2.5 eV, which can reverse the change on switching. So such a difference may come from the face that was found, and not from the film or electrode."], "members": [{"member": "AlN", "note": "Its cell has 67 Å², with an electrode strained by up to 4%.", "HSE06's edges on r²SCAN+rVV10's line-up": 2.83}, {"member": "Al₀.₆₇Sc₀.₃₃N", "note": "Its cell has 83 Å², with an electrode strained by up to 5%. ", "HSE06's edges on r²SCAN+rVV10's line-up": 1.31}, {"member": "GaN", "note": "Its cell has 44 Å², with an electrode strained by up to 3%. The film is reconstructed at the face that the polarisation points towards, which can move a barrier by several tenths of an eV. It has doubts on carriers that may spill into the film in r²SCAN+rVV10. ", "HSE06's edges on r²SCAN+rVV10's line-up": 1.39}, {"member": "Ga₀.₆₇Sc₀.₃₃N", "note": "Its cell has 85 Å², with an electrode strained by up to 6%. The film is reconstructed at the face that the polarisation points towards, which can move a barrier by several tenths of an eV. It has doubts on a rough line-up. ", "HSE06's edges on r²SCAN+rVV10's line-up": 1.47}, {"member": "ZnO", "note": "Its cell has 45 Å², with an electrode strained by up to 2%. The film is reconstructed at the face that the polarisation points towards, which can move a barrier by several tenths of an eV. It has doubts on a distorted electrode, the k-mesh and carriers that may spill into the film in r²SCAN+rVV10. ", "HSE06's edges on r²SCAN+rVV10's line-up": 0.13}, {"member": "Zn₀.₆₇Mg₀.₃₃O", "note": "Its cell has 82 Å², with an electrode strained by up to 4%. The film is reconstructed at the face that the polarisation points towards, which can move a barrier by several tenths of an eV. ", "HSE06's edges on r²SCAN+rVV10's line-up": 0.09}]}, {"quantity": "the electron barrier at the top electrode, with the polarisation pointing towards it, in eV", "methods_and_checks": ["Each is a shorted, periodic stack at 0 K, relaxed in r²SCAN+rVV10 in VASP from one domain, with interfaces that the learned potential PET-MAD proposed. The other methods are single points on that structure. The electrodes are strained onto the film, by amounts and in cells that can differ between members. An alloy is one ordered arrangement. A stack with an electrode of pure Fe, Co or Ni has collinear spin, and any other has no spin, even if it's magnetic. A barrier is the distance from the Fermi level to the film's band edge, extrapolated to its outermost cations along the straight line of the electrostatic potential at its middle's atoms, whose slope is the field. In a polar (001) fluorite that line is fitted with a tail from each face, which falls to 31% a plane, so its field is the one that the middle would have without the faces' distortions. These ideal interfaces miss our marks against measured ones, which are rough, oxidised and full of defects. Our 52 barriers with HSE06's edges are a mean of 0.6 eV (28%) off, counting three that we couldn't calculate as wholly wrong, and their changes between electrodes 0.47 eV (94%), with 71% of signs right. In GaN the Fermi level always came out too near the valence band, by up to 1.2 eV. In our own tests, HSE06 in the whole stack differed from its edges alone by a mean of 0.15 eV, and by up to 0.7 (25%). An electrode twice as thick moved two stacks' barriers by up to 0.07 eV (3%), and Quantum ESPRESSO matched VASP's PBEsol barriers to a mean of 0.01 eV (under 1%). Faces of nearly the same energy can have very different barriers, and the search can miss a lower one. Between HfO₂, Hf₀.₅Zr₀.₅O₂ and ZrO₂ on one electrode, beyond the usual shift between those films, 30% of the barriers differed by over 0.25 eV (14% of their mean), and the worst by 2.5 eV, which can reverse the change on switching. So such a difference may come from the face that was found, and not from the film or electrode."], "members": [{"member": "AlN", "note": "Its cell has 67 Å², with an electrode strained by up to 4%.", "r²SCAN+rVV10": 2.73, "PBEsol": 2.25, "LDA": 2.34, "RPBE": 2.34, "TASK": 3.51}, {"member": "Al₀.₆₇Sc₀.₃₃N", "note": "Its cell has 83 Å², with an electrode strained by up to 5%. ", "r²SCAN+rVV10": 0.97, "PBEsol": 0.74, "RPBE": 0.84, "TASK": 1.3}, {"member": "GaN", "note": "Its cell has 44 Å², with an electrode strained by up to 3%. The film is reconstructed at the face that the polarisation points towards, which can move a barrier by several tenths of an eV. It has doubts on carriers that may spill into the film in r²SCAN+rVV10. ", "r²SCAN+rVV10": 1.01, "PBEsol": 0.75, "LDA": 0.8, "RPBE": 0.81}, {"member": "Ga₀.₆₇Sc₀.₃₃N", "note": "Its cell has 85 Å², with an electrode strained by up to 6%. The film is reconstructed at the face that the polarisation points towards, which can move a barrier by several tenths of an eV. It has doubts on a rough line-up. ", "r²SCAN+rVV10": 1.14, "PBEsol": 0.92, "LDA": 0.97, "RPBE": 1.0}, {"member": "ZnO", "note": "Its cell has 45 Å², with an electrode strained by up to 2%. The film is reconstructed at the face that the polarisation points towards, which can move a barrier by several tenths of an eV. It has doubts on a distorted electrode, the k-mesh and carriers that may spill into the film in r²SCAN+rVV10. ", "r²SCAN+rVV10": -0.32, "PBEsol": -0.54, "LDA": -0.52, "RPBE": -0.42}, {"member": "Zn₀.₆₇Mg₀.₃₃O", "note": "Its cell has 82 Å², with an electrode strained by up to 4%. The film is reconstructed at the face that the polarisation points towards, which can move a barrier by several tenths of an eV. ", "r²SCAN+rVV10": -0.3, "PBEsol": -0.44, "LDA": -0.43, "RPBE": -0.36}]}, {"quantity": "the electron barrier at the top electrode, with the polarisation pointing away from it, with HSE06's band edges, in eV"}, {"quantity": "the electron barrier at the top electrode, with the polarisation pointing away from it, in eV"}, {"quantity": "the upward polarisation in the film's middle, as a share of the bulk's at the same strain, after relaxing from the upward state", "methods_and_checks": ["Each is a shorted, periodic stack at 0 K, relaxed in r²SCAN+rVV10 in VASP from one domain, with interfaces that the learned potential PET-MAD proposed. The other methods are single points on that structure. The electrodes are strained onto the film, by amounts and in cells that can differ between members. An alloy is one ordered arrangement. A stack with an electrode of pure Fe, Co or Ni has collinear spin, and any other has no spin, even if it's magnetic. The barriers' changes on switching also miss our mark. Eight are a mean of 0.7 eV (130%) from measured ones, which is worse than guessing no change. SrRuO₃'s screening length on BaTiO₃ is 2.1 and 3.4 times two measured ones. An electrode twice as thick moved two stacks' changes by 0.05 eV (14 and 10%). Faces of nearly the same energy can have very different barriers, and the search can miss a lower one. Between HfO₂, Hf₀.₅Zr₀.₅O₂ and ZrO₂ on one electrode, beyond the usual shift between those films, 30% of the barriers differed by over 0.25 eV (14% of their mean), and the worst by 2.5 eV, which can reverse the change on switching. So such a difference may come from the face that was found, and not from the film or electrode."], "members": [{"member": "AlN", "note": "Its cell has 67 Å², with an electrode strained by up to 4%.", "r²SCAN+rVV10": 1.01}, {"member": "Al₀.₆₇Sc₀.₃₃N", "note": "Its cell has 83 Å², with an electrode strained by up to 5%. ", "r²SCAN+rVV10": 1.01}, {"member": "GaN", "note": "Its cell has 44 Å², with an electrode strained by up to 3%. The film is reconstructed at the face that the polarisation points towards, which can move a barrier by several tenths of an eV. It has doubts on carriers that may spill into the film in r²SCAN+rVV10. ", "r²SCAN+rVV10": 1.02}, {"member": "Ga₀.₆₇Sc₀.₃₃N", "note": "Its cell has 85 Å², with an electrode strained by up to 6%. The film is reconstructed at the face that the polarisation points towards, which can move a barrier by several tenths of an eV. It has doubts on a rough line-up. ", "r²SCAN+rVV10": 1.01}, {"member": "ZnO", "note": "Its cell has 45 Å², with an electrode strained by up to 2%. The film is reconstructed at the face that the polarisation points towards, which can move a barrier by several tenths of an eV. It has doubts on a distorted electrode, the k-mesh and carriers that may spill into the film in r²SCAN+rVV10. ", "r²SCAN+rVV10": 1.02}, {"member": "Zn₀.₆₇Mg₀.₃₃O", "note": "Its cell has 82 Å², with an electrode strained by up to 4%. The film is reconstructed at the face that the polarisation points towards, which can move a barrier by several tenths of an eV. ", "r²SCAN+rVV10": 1.0}]}, {"quantity": "the top electrode's electron barrier with the polarisation pointing away from it, less that with it pointing towards it, in eV"}, {"quantity": "the top electrode's effective screening length, in Å"}, {"quantity": "the field along the polarisation, in MV/cm"}]}